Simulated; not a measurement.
{"formula": "Sr2ZrSnO6", "space_group": "Fm-3m", "property": "orbital make-up of the electronic states", "method": {"name": "r²SCAN, with Löwdin's projections of the states", "program": "our DFT code", "known_error": "In our tests on 61 crystals, our DFT code and VASP agreed within 0.05 eV on a centre and 1 point on a share nine times in ten, but another choice of orbitals often changes a share by 10 to 60% of itself, and typically moves a centre by 0.1 eV, or by 0.3 for an early metal's d and 0.7 for a metal's p."}, "notes": ["Our DFT code projects the states on free atoms' orbitals, made orthogonal by Löwdin's method, and our own script averages over energy, so counts and shares are approximate.", "A shell's centre is the mean energy of the middle 80% of its filled states, over all its element's atoms, and its marks are the means around their 10% and 90% points. Its count includes its share of the bonds, so a formally empty shell has one too.", "What a shell has below the lowest energy that is counted, as in the 2s bands of N, O and F, is left out, so its count can be short.", "Energies are from the valence-band top, and states are counted down to −12 eV, or −17 for Sn 5s. A shell may have gaps between its marks, so its centre is a mean and needn't be a level. Weight in a distant band can pull a mark far out, and the centre too.", "The shares of the highest filled and the lowest empty state are means over any states that are degenerate with them. Those within 0.3 eV can differ, since a flatter band nearby can outweigh that state.", "The empty d shell of Sr is projected on for the shares, and not for the counts.", "The d shell of Sr is wide enough to take in part of the neighbours' states, so its weight in the filled states can be too high.", "These states are calculated without spin–orbit coupling, which would split Sn 5p.", "The remaining notes are on the crystal's structure and ground state.", "The gap in r²SCAN is typically 20 to 30% too narrow, by our tests."], "caution": "Some of these results are doubtful; see the notes after them.", "values": {"filled_shells": {"Zr 4d": {"electrons_per_atom": 1.9, "centre_eV": -2.99, "lower_mark_eV": -4.6, "upper_mark_eV": -1.7}, "Sn 5s": {"electrons_per_atom": 0.6, "centre_eV": -6.24, "lower_mark_eV": -6.5, "upper_mark_eV": -5.6}, "Sn 5p": {"electrons_per_atom": 0.9, "centre_eV": -3.79, "lower_mark_eV": -4.3, "upper_mark_eV": -2.2}, "O 2p": {"electrons_per_atom": 5.1, "centre_eV": -1.87, "lower_mark_eV": -4.1, "upper_mark_eV": -0.5}}, "shares_within_0.3_eV_of_the_valence_band_top_percent": {"O 2p": 97, "Sr 4d": 2, "the rest": 1}, "shares_within_0.3_eV_of_the_conduction_band_bottom_percent": {"Zr 4d": 25, "O 2p": 10, "Sr 4d": 7, "Sn 5s": 6, "the rest": 51}, "shares_of_the_highest_filled_state_percent": {"O 2p": 99, "the rest": 1}, "shares_of_the_lowest_empty_state_percent": {"Sn 5s": 10, "O 2p": 6, "the rest": 84}}, "structure": {"cell": {"a": 8.204}, "sites": [["Sr", "8c", 0.25, 0.25, 0.25], ["Zr", "4a", 0, 0, 0], ["Sn", "4b", 0.5, 0.5, 0.5], ["O", "24e", 0.2518, 0, 0]], "relaxed_in": "r²SCAN", "starting_structure": "a calculated one from the Materials Project"}, "ground_state": {"method": "r²SCAN", "program": "our DFT code", "energy_above_hull_meV_per_atom": 33, "magnetic_order": "none"}, "notes_on_the_results": {"notes": ["The rest of the states lies in shells that aren't named, such as most elements' outer s, or in no orbital, as between the atoms. At the conduction-band bottom it is so large that the named shells are a poor description. Most metals' empty p shells aren't projected on, so their neighbours' counts and shares take in part of that weight.", "The remaining notes are on the crystal's structure and ground state.", "The crystal lies 33 meV per atom above another structure of this formula, one from Alexandria in space group P2_1/c."]}, "run_times": {"this_property": ["Our DFT code, r²SCAN single point with density of states, 2 runs (10 atoms, 6×6×6 k-mesh, 12×12×12 k-mesh for the density of states): 3 to 6 s each on 16 vCPUs (AMD EPYC).", "Of these, the runs added for the analysis of the shells (methods run: r²SCAN) used 96 vCPU-seconds.", "Of these, the runs added for the analysis of the band edges (methods run: r²SCAN) used 48 vCPU-seconds.", "A calculation may also rest on runs that weren't added for it."]}}